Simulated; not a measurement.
{"formula": "Y2Mo2O7", "space_group": "I4_1/a", "property": "lattice thermal conductivity", "of": {"temperature_K": 600}, "method": {"name": "the phonons' Boltzmann equation with three-phonon, four-phonon and isotope scattering but none by spins, and wave-like tunnelling between branches, on forces from r²SCAN+U", "program": "The DFT code, phono3py 4.13 and FourPhonon 1.3, with our own scripts for the force constants", "known_error": "Our test against measurement left out runs that failed such a check."}, "notes": ["The forces are those of the ferromagnetic state that was calculated, at 0 K. Heat that the spins carry is left out, and so is their scattering of phonons. That scattering would lower the lattice's part, above all where the spins are disordered. In our test at 300 K, MnF₂, MnO and MnTe, and NiO and Fe₂O₃ with a U, came out at 0.7 to 1.4 times their measured conductivities, but Cr₂O₃ at 3.4 times.", "Wavevectors q are in the reciprocal axes of the conventional cell.", "The remaining notes are on the crystal's structure and ground state.", "The gap in r²SCAN+U may be too narrow, but a U on Mo or W can also open a gap in a crystal that is really a metal.", "r²SCAN+U can choose the wrong magnetic order, or give one to a crystal that really has none.", "With a U, an order of the d orbitals can distort a crystal far more than it really does."], "caution": "Some of these results are doubtful; see the notes after them.", "structure": {"origin_choice": 2, "cell": {"a": 7.288, "c": 10.278}, "sites": [["Y", "8c", 0, 0, 0], ["Mo", "8d", 0, 0, 0.5], ["O", "4a", 0, 0.25, 0.125], ["O", "8e", 0, 0.25, 0.413], ["O", "16f", 0.2102, 0.0337, 0.6334]], "relaxed_in": "r²SCAN+U (U = 2.7 eV on Mo)", "starting_structure": "a measured one from the Crystallography Open Database"}, "values": {"conductivity_W_per_m_K": null}, "ground_state": {"method": "r²SCAN+U", "program": "dft", "energy_above_hull_meV_per_atom": 0, "magnetic_order": "ferromagnetic"}, "notes_on_the_results": {"notes": ["The conductivity isn't settled, since the fitted force constants miss the cubic forces by 26.7%, where the limit is 25%. That is a failure of the fit, which in a magnet or a metal can come of the electrons changing their state as the atoms move.", "Its phonons' widths are on average 16.1% of their frequencies, counting none as over 100%, where we trust this perturbation theory only up to 8%. The solution itself came to 1.30 W/(m K), as a mean over directions. That and the figures below may be far off, and count as no values. In our tests, crystals that were too anharmonic mostly came out at 0.4 to 0.9 times their measured conductivities, but CuI at 4 times. The force constants were fitted to the forces in 64 randomly displaced supercells, with Born charges found by perturbation theory with PBEsol+U, on the crystal as relaxed in that.", "By direction, the solution came to 1.35 W/(m K) in the plane of a and b, and 1.22 along c.", "The heat capacity is 3.12 MJ/(m³ K). In displacements as large as classical thermal motion's, the cubic forces are 20% of the harmonic ones. The strongest bonds set that figure, which says little of a loosely held atom. Over all the modes, most of which carry little heat, the phonons' widths are on average 16.1% of their frequencies. Four-phonon collisions make 29% of the scattering of those that carry the heat.", "Half of the heat is carried by phonons below 65 cm⁻¹, and nine tenths below 374, in a spectrum that reaches 738. Half is carried by free paths of over 5.3 nm, in modes that hold 0.32% of the heat capacity. Half is carried by phonons that are faster than 3.4 km/s, and half by those that live longer than 1.1 ps. These medians follow whichever modes still carry the heat, so more scattering can raise them.", "By frequency, in steps of 50 cm⁻¹ from zero, the shares of the heat are 44, 20, 10, 4, 5, 4, 2, 3, 3 and 1%, with 4% above 500. By branch, counted from the lowest at each wavevector, the first 6 carry 18, 32, 9, 0, 1 and 6%, and the other 60 together 34%.", "These are the 8 modes with the largest shares of the heat on this mesh of 250 wavevectors, each with its number of equivalent wavevectors, its frequency, speed and lifetime, and their joint share: branch 2 at q = (1/5, 0, 0), ×4, 36 cm⁻¹, 3.8 km/s, 8.6 ps, 13.0%; branch 2 at q = (1/5, 0, 1/5), ×8, 44 cm⁻¹, 3.6 km/s, 3.5 ps, 7.4%; branch 3 at q = (1/5, 0, 0), ×4, 66 cm⁻¹, 6.7 km/s, 1.1 ps, 5.1%; branch 1 at q = (1/5, 0, 1/5), ×8, 43 cm⁻¹, 3.5 km/s, 2.3 ps, 4.6%; branch 1 at q = (1/5, 0, 0), ×4, 34 cm⁻¹, 3.6 km/s, 3.2 ps, 4.5%; branch 1 at q = (0, 0, 1/5), ×2, 26 cm⁻¹, 3.9 km/s, 7.2 ps, 3.5%; branch 2 at q = (0, 0, 1/5), ×2, 26 cm⁻¹, 3.9 km/s, 7.2 ps, 3.5%; branch 3 at q = (0, 0, 1/5), ×2, 48 cm⁻¹, 7.2 km/s, 1.8 ps, 3.0%. The modes nearest Γ also stand for the longer waves that the mesh misses, so their shares, and those of the lowest frequencies, depend on the mesh. The four-phonon rates are sampled at random, so the lifetime and share of a mode that is scattered mostly that way can be far off.", "It would be 21% higher without four-phonon scattering, the same with one isotope of each element, and the same by relaxation times. Tunnelling between modes gives 64% of it, or 0.83 W/(m K), which is left out of the shares of the heat above. Tunnelling isn't calculated again for any figure in grains, with one isotope or without four-phonon scattering. Our own correction for the longest sound waves, which phono3py's mesh samples poorly, gives 7% of the conductivity. In grains of 100 nm, whose walls scatter every phonon, it is 1.26 W/(m K), or 97% as much.", "At 600 K its phonons are strongly damped. Heat then also shifts their frequencies, which is left out, and can change the value by a third or more.", "A separate calculation of its harmonic spectrum, by frozen waves, found no imaginary mode at its own wavevectors.", "The remaining notes are on the crystal's structure and ground state.", "The crystal's relaxation began in space group Fd-3m with 22 atoms in the primitive cell, and didn't keep that symmetry.", "The gap depends on the magnetic order: on the k-points of the final runs in r²SCAN+U, an order with opposed spins at +9.6 meV per Mo has a gap about 0.3 eV wider than the given order's."]}, "run_times": {"this_property": ["Drawing of randomly displaced supercells: 2 s on 4 vCPUs (AMD EPYC).", "r²SCAN+U single point, 61 runs (spin-polarised): from 87 s (66 atoms, 9 k-points) to 40 min (110 atoms, 16 k-points) on 16 vCPUs, summing to 7.4 h.", "r²SCAN+U single point, 7 runs (spin-polarised): from 20 min (110 atoms, 6 k-points) to 77 min (110 atoms, 2×2×2 k-mesh) on 32 vCPUs, summing to 3.7 h.", "r²SCAN+U single point, with its SCF unconverged, 6 runs (spin-polarised): from 12 min (88 atoms, 2×2×2 k-mesh) to 43 min (66 atoms, 32 k-points) on 16 vCPUs, summing to 2.3 h.", "PBEsol+U single point, 4 runs (22 atoms, spin-polarised): from 17 s (3×3×3 k-mesh, light settings) to 48 s (4×4×4 k-mesh) on 4 vCPUs (Intel Xeon), summing to 2.1 min.", "PBEsol+U single point (22 atoms, 6×6×6 k-mesh, spin-polarised): 24 s on 16 vCPUs (Intel Xeon).", "PBEsol+U search for the lowest filling of the orbitals, 2 runs (22 atoms, 2×2×2 k-mesh, spin-polarised, light settings): 9 to 81 s each on 4 vCPUs (Intel Xeon).", "PBEsol+U relaxation, 3 runs (22 atoms, spin-polarised): from 12 s (4×4×4 k-mesh, 2 steps) to 84 s (4×4×4 k-mesh, 9 steps) on 16 vCPUs, summing to 2.3 min.", "PBEsol+U single point with band energies, 3 runs (22 atoms, 5×5×5 k-mesh, spin-polarised): from 14 s (bands at 83 k-points) to 18 s (bands at 17 k-points) on 16 vCPUs, summing to 48 s.", "PBEsol+U DFPT permittivity and Born charges with their ground state (22 atoms, 108 k-points, 192-point k-mesh for the field's response in a reduced basis, spin-polarised): 9.4 min on 16 vCPUs (Intel Xeon).", "phono3py and FourPhonon, phonon Boltzmann transport with three-phonon scattering and randomly sampled four-phonon processes, after a fit of force constants to given forces (22 atoms, 250 three-phonon q-points): 5.0 min on 16 vCPUs (AMD EPYC).", "Together these used 278 vCPU-hours."]}}